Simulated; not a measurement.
{"formula": "Sc2GaSi2", "space_group": "P4/mbm", "property": "orbital make-up of the electronic states", "method": {"name": "r²SCAN, with Löwdin's projections of the states", "program": "our DFT code", "known_error": "In our tests on 61 crystals, our DFT code and VASP agreed within 0.05 eV on a centre and 1 point on a share nine times in ten, but another choice of orbitals often changes a share by 10 to 60% of itself, and typically moves a centre by 0.1 eV, or by 0.3 for an early metal's d and 0.7 for a metal's p."}, "notes": ["Our DFT code projects the states on free atoms' orbitals, made orthogonal by Löwdin's method, and our own script averages over energy, so counts and shares are approximate.", "A shell's centre is the mean energy of the middle 80% of its filled states, over all its element's atoms, and its marks are the means around their 10% and 90% points. Its count includes its share of the bonds, so a formally empty shell has one too.", "Energies are from the Fermi level, and states are counted down to −17 eV. A shell may have gaps between its marks, so its centre is a mean and needn't be a level. Weight in a distant band can pull a mark far out, and the centre too.", "Densities of states are of both spins, and are converged to about 5%, except beside narrow peaks and in dips. Those at the Fermi level are averaged over about 0.1 eV, so beside a steep edge they take in its tail.", "The rest of the states lies in shells that aren't named, such as most elements' outer s, or in no orbital, as between the atoms. Most metals' empty p shells aren't projected on, so their neighbours' counts and shares take in part of that weight.", "The d shell of Sc is wide enough to take in part of the neighbours' states, so its weight in the filled states and at the Fermi level can be too high."], "structure": {"cell": {"a": 6.593, "c": 3.982}, "sites": [["Sc", "4g", 0.177, 0.677, 0], ["Ga", "2b", 0, 0, 0.5], ["Si", "4h", 0.3756, 0.8756, 0.5]], "relaxed_in": "r²SCAN", "starting_structure": "a calculated one from the Alexandria database"}, "values": {"filled_shells": {"Sc 3d": {"electrons_per_atom": 2.0, "centre_eV": -2.35, "lower_mark_eV": -6.8, "upper_mark_eV": -0.4}, "Ga 4s": {"electrons_per_atom": 1.1, "centre_eV": -7.32, "lower_mark_eV": -10.7, "upper_mark_eV": -2.0}, "Ga 4p": {"electrons_per_atom": 2.3, "centre_eV": -4.07, "lower_mark_eV": -9.2, "upper_mark_eV": -1.4}, "Si 3p": {"electrons_per_atom": 3.0, "centre_eV": -3.81, "lower_mark_eV": -7.9, "upper_mark_eV": -1.5}}, "states_at_the_fermi_level_per_eV_per_atom": 0.29, "mean_states_per_eV_per_atom_in_ranges_from_the_fermi_level": {"−1.5 to 0 eV": 0.33, "−0.3 to 0 eV": 0.32, "0 to 0.3 eV": 0.33, "0 to 1.5 eV": 0.68}, "shares_at_the_fermi_level_percent": {"Sc 3d": 58, "Si 3p": 18, "Ga 4s": 7, "Ga 4p": 7, "the rest": 10}, "states_at_the_fermi_level_per_eV_per_atom_of_its_element": {"Sc 3d": 0.42, "Ga 4s": 0.1, "Ga 4p": 0.097, "Si 3p": 0.13}}, "ground_state": {"method": "r²SCAN", "program": "our DFT code", "energy_above_hull_meV_per_atom": 34, "magnetic_order": "none"}, "notes_on_the_results": {"notes": ["Within 1.5 eV of the Fermi level the density of states, per eV and atom and averaged over about 0.1 eV, is highest (1.06) at +1.25 eV. Within 1.5 eV of the Fermi level it is lowest (0.22) at −0.80 eV."]}, "run_times": {"this_property": ["Our DFT code, r²SCAN single point with density of states (10 atoms, 324 k-points, 1,700-point k-mesh for the density of states): 27 s on 16 vCPUs (Intel Xeon)."]}}